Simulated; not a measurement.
{"formula": "SrRh2Ge2", "space_group": "I4/mmm", "property": "optical response and colour of a metal", "method": {"name": "r²SCAN", "program": "dft", "known_error": "In our tests on 21 metals, its reflectance near 633 nm missed the measured one by 4 percentage points in the median, but by 19 to 28 in copper, TiN and AuAl₂, and in an earlier test by 38 in VN."}, "notes": ["The spectrum is that of independent particles, without local fields or spin–orbit coupling. The free electrons' damping isn't calculated, but taken as 0.1 eV. The transitions between bands are smeared by 0.1 eV, and their lifetimes, which would smooth peaks and dips, are left out.", "A reflectance is a flat surface's at normal incidence, and the colour is that of its mirror reflection in daylight. They and ε are means over polarisations. The film is free-standing and has that mean ε, and the sunlight is AM1.5G. The sphere is far smaller than the wavelength, and a value for a range is a mean over photon energy. The dip is the lowest clear local minimum from 390 to 750 nm, and its place is only rough.", "The lowest plasmon is taken as the first energy at which ε₁ rises through zero with an ε₂ under 2, or under 5 if that zero is sharp. The strongest peak of energy loss can lie far higher. Over 8 eV ε₁ often grazes zero, so the plasmon can be many eV wide, and another zero could have counted. Its energy hasn't been tested against measurement."], "structure": {"cell": {"a": 4.19, "c": 10.864}, "sites": [["Sr", "2a", 0, 0, 0], ["Rh", "4d", 0, 0.5, 0.25], ["Ge", "4e", 0, 0, 0.3664]], "relaxed_in": "r²SCAN", "starting_structure": "a calculated one from the Materials Project"}, "values": {"unscreened_plasma_energy_of_free_electrons_eV": 4.06, "least_unscreened_plasma_energy_over_polarisations_eV": 3.54, "polarisation_of_plasmon_and_onset": "along c", "lowest_plasmon_eV": 13.58, "interband_onset_eV": null, "reflectance_percent": {"450 nm": 45, "550 nm": 42, "633 nm": 47, "650 nm": 48}, "permittivity_at_633_nm": {"ε1": 1.4, "ε2": 15}, "dip_in_reflectance": {"wavelength_nm": 550, "reflectance_percent": 42}, "interband_ε2": {"0.5 eV": 20, "0.75 eV": 21, "1 eV": 20, "1.25 eV": 19, "1.5 eV": 16, "2 eV": 15, "3 eV": 14, "5 eV": 6.0}, "colour_CIELAB": {"L*": 72, "a*": 4, "b*": -2, "C*": 5}, "sunlight_absorbed_by_an_opaque_piece_percent": 49, "daylight_through_a_10_nm_film_percent": 32, "width_of_hyperbolic_range_eV": 0.0, "absorption_of_a_small_sphere_in_water_um2_per_um3": {"400 to 700 nm": 17, "700 to 1350 nm": 6.8}, "mean_interband_ε2_from_800_to_2500_nm": 19}, "ground_state": {"method": "r²SCAN", "program": "dft", "energy_above_hull_meV_per_atom": 0, "magnetic_order": "none"}, "notes_on_the_results": {"notes": ["The free electrons' plasma energy is 4.06 eV (3.5 across c and 4.9 along c). The plasmon is given for light polarised along c, where the crystal conducts best. That polarisation's ε₁ first rises through zero at 1.98 eV, but with an ε₂ of 6.7 that is too damped to count as a plasmon. The lowest zero that is sharp, or has little loss, is the plasmon at 13.58 eV.", "Up to 8 eV, the mean ε₂ of the transitions between bands has a local peak of 21 at 0.7 eV. For light polarised along c, the ε₂ of the transitions between bands is already over 1 at 0.3 eV, the lowest energy that is looked at, so no onset is given. A clear window, in which it stays under 1 just above the plasmon, is looked for only where the plasmon lies under 5 eV.", "At 633 nm, by axis, ε is 2.4 + 19i across c and −0.42 + 6.7i along c. Depending on the polarisation, it reflects 51% across c and 37% along c, a contrast of 14 points.", "The absorption of a small sphere of it in water has no strong, clear peak between 0.5 and 5 eV, but rises to 63 μm² per μm³ by 5 eV. The sphere's plasmon needs ε₁ near −3.5 and a small ε₂.", "From 3.17 eV to 4.91 eV, ε₁ is negative for one polarisation and positive for another, and that is the widest of several such stretches. But to count as hyperbolic it has to be larger in size than ε₂ in both, and no such range is 0.05 eV wide. Within that stretch it comes nearest at 3.72 eV, where ε is −4.0 + 7.9i across c and 4.3 + 6.6i along c."]}, "run_times": {"this_property": ["r²SCAN single point with independent-particle optics (5 atoms, 800 k-points, 44 empty bands): 7.7 min on 4 vCPUs (Intel Xeon)."]}}